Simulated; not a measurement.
{"formula": "GaICl6", "space_group": "P2_1", "property": "relaxed structure and formation energy", "method": {"name": "r²SCAN+rVV10", "program": "dft", "known_error": "On crystals of molecules or chains in our tests, it missed measured formation enthalpies by 0.07 eV per atom and volumes by 3% on average. Its competing phases and elements may have used any of our builds. Put on one zero, their energies agreed within 0.13 meV per atom in nine of ten, but about one magnetic run in fifty ended in another state."}, "notes": ["The values with spin–orbit coupling rest on a further run, with no atom moved. All the others leave it out.", "The hull is built from a list of measured and predicted phases of these elements, in the same method. Most of those were relaxed by a learned potential and then loosely by DFT, which in a few left the potential's cell as it was.", "A label such as Cl1 counts that element's sites, in the structure's order.", "The formation energy is relative to α-Ga, solid I₂ and Cl₂ molecules.", "Our list of phases has no other structure of this formula, so none was compared.", "The gap of a halide in r²SCAN+rVV10 is typically 25 to 35% too narrow, by our tests.", "With spin–orbit coupling a gap in r²SCAN+rVV10 is usually too narrow, so it needn't be nearer the real one than the gap without."], "structure": {"cell": {"a": 6.053, "b": 10.852, "c": 6.984, "beta": 97.59}, "sites": [["Ga", "2a", 0.0865, 0, 0.0212], ["I", "2a", 0.4856, 0.341, 0.3043], ["Cl", "2a", 0.1887, 0.1287, 0.8174], ["Cl", "2a", 0.1929, 0.8096, 0.9511], ["Cl", "2a", 0.1997, 0.0394, 0.3195], ["Cl", "2a", 0.1981, 0.3871, 0.4883], ["Cl", "2a", 0.2851, 0.4917, 0.9999], ["Cl", "2a", 0.3091, 0.713, 0.4675]], "relaxed_in": "r²SCAN+rVV10", "before_relaxation": {"source": "a guess, made by putting other elements into another crystal's structure, and relaxing or resizing it with learned potentials", "space_group": "P2_1", "cell": {"a": 6.145, "b": 11.311, "c": 7.212, "beta": 98.97}, "sites": [["Ga", "2a", 0.0804, 0, 0.0151], ["I", "2a", 0.4995, 0.3478, 0.2944], ["Cl", "2a", 0.1574, 0.12, 0.8043], ["Cl", "2a", 0.1889, 0.8158, 0.9519], ["Cl", "2a", 0.2091, 0.0426, 0.3016], ["Cl", "2a", 0.2256, 0.3892, 0.4815], ["Cl", "2a", 0.2856, 0.4866, 0.9926], ["Cl", "2a", 0.2864, 0.7233, 0.4876]]}}, "values": {"formation_energy_eV_per_atom": -0.88, "energy_above_hull_meV_per_atom": 0, "cohesive_energy_eV_per_atom": 2.42, "band_gap_eV": 2.53, "gap_is_direct": false, "least_direct_gap_eV": 2.56, "density_g_per_cm3": 2.99, "volume_Å3_per_atom": 28.42, "magnetic_order": "none", "formation_energy_with_spin_orbit_eV_per_atom": -0.882, "band_gap_with_spin_orbit_eV": 2.42, "least_direct_gap_with_spin_orbit_eV": 2.45, "dimensions_of_bonding": 1, "is_polar": true, "nearest_neighbours_Å": {"Ga–Cl": 2.14, "I–Cl": 2.34}, "neighbours": {"Ga": "4 Cl (1 at 2.14, 1 at 2.15 and 2 at 2.24 Å) [GaCl₄ tetrahedron, angles 105 to 116°]", "I": "4 Cl (1 at 2.34, 1 at 2.35 and 2 at 2.83 Å, the nearest two 97° apart)", "Cl1 and Cl3": "1 Ga at 2.14 to 2.15 Å", "Cl2 and Cl5": "1 Ga at 2.24 Å and 1 I at 2.83 Å (Ga–Cl–I 106 to 114°)", "Cl4 and Cl6": "1 I at 2.34 to 2.35 Å"}, "lowest_mixture_of_other_formulas": [{"formula": "GaCl3", "space_group": "P2_1/c", "share_of_atoms": 0.5, "formation_energy_eV_per_atom": -1.366, "structure_is_by_analogy": true}, {"formula": "ICl3", "space_group": "P-1", "share_of_atoms": 0.5, "formation_energy_eV_per_atom": -0.355, "structure_is_from": "the Materials Project"}], "energy_above_that_mixture_meV_per_atom": -19}, "notes_on_the_results": {"notes": ["DFT reaches this structure both by itself and after a learned potential has taken the relaxation's first steps. No distortion of lower symmetry was looked for, except any that an order of spins or orbitals brings, so the crystal may be unstable against one.", "Through its 4 Cl, Ga shares corners with 2 I. Through its 4 Cl, I shares corners with 2 Ga.", "The strongest bonds, judged by their lengths, form chains, and the shortest contact between those is Cl–Cl at 3.34 Å.", "The GaCl₃ in the mixture lies 5 meV per atom below a measured form, which is in space group C2/m (COD 8103997).", "No moments survive from a start with parallel spins.", "The band gap is indirect, from Γ to a point near k = (0.28, 0, −0.03). At their nearest, the two edges' k-points lie 0.29 Å⁻¹ apart. The least direct gap lies at Γ. Here k is in the reciprocal axes of the conventional cell."]}, "run_times": {"relaxation_and_ground_state": ["The learned potential PET-MAD, first guess at the structure, which DFT may not use (16 atoms): 10 s on 4 vCPUs (AMD EPYC).", "r²SCAN+rVV10 single point, 2 runs (16 atoms, 24 k-points, spin-polarised): 11 s each on 16 vCPUs (AMD EPYC).", "r²SCAN+rVV10 single point (16 atoms, 20 k-points): 15 s on 4 vCPUs (AMD EPYC).", "r²SCAN+rVV10 relaxation, 3 runs (16 atoms): from 13 s (90 k-points, 2 steps) to 20 s (24 k-points, 10 steps) on 16 vCPUs (AMD EPYC), summing to 50 s.", "r²SCAN+rVV10 single point with band energies, 2 runs (16 atoms, 24 k-points): 10 s (bands at 15 k-points) and 19 s (bands at 79 k-points) on 16 vCPUs (AMD EPYC).", "r²SCAN+rVV10+SOC single point with band energies, 2 runs (16 atoms, 20 k-points): 22 s (bands at 14 k-points) and 30 s (with a search for the band edges over many further k-points) on 16 vCPUs (AMD EPYC).", "Together these used 42 vCPU-minutes."]}}